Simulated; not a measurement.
{"step": "Si3H8* → SiH3SiHSiH3* + H*", "covered_by": "Si*, 14 in the cell, or 13.4 a nm²", "face": "δ-Ni₂Si(100)", "about": "Part of a network of reactions for the thermal atomic layer deposition of Ni2Si on itself. The slab was cut from the crystal at rev-vdW-DF2's lattice (a = 5.016, b = 3.715, c = 7.040 Å), and is 6.9 Å thick, with its lowest 44% of atoms held and Ni outermost. In rev-vdW-DF2 it had the lowest surface energy, by only 1 to 3%, of 57 endings of 9 low-index faces that aren't polar, each in its smallest cell, at chemical potentials midway between those of the film's equilibria with its two neighbouring solids. In rev-vdW-DF2's tests of this slab with Cl, CO and an adatom, a finer k-mesh than the energies' moved an energy of adsorption by up to 0.007 eV (0.5%), a wider cell (where the site was the same) by 0.009 eV (0.7%), and more held layers by 0.07 eV (5.0%), where the percentages are of those energies' mean size. The film is taken to be this form of the crystal, though it may grow in another, or be amorphous.", "method": "Plane-wave PAW DFT in our DFT code. rev-vdW-DF2 made the structures and vibrations, from starts that learned potentials proposed, and r²SCAN+rVV10, optB88-vdW and RPBE are single points on those structures. optB88-vdW is close kin to rev-vdW-DF2, so their agreement shows little. RPBE has no dispersion, so it binds large fragments too weakly, to the slab and to each other. A star marks what is adsorbed. Energies are electronic, with no zero-point energy unless they say so. PET-MAD ran with D3 dispersion. The slab is Ni48Si24, with its lowest 32 atoms held, in a cell of 1.05 nm² by 27.5 Å, with a dipole correction. Its k-mesh is 2×2 shifted for structures and 3×3 for energies, which are extrapolated from a Gaussian smearing of 0.2 eV. Each energy had a search for lower electronic states. rev-vdW-DF2's also tested for a magnet, and the other methods have spin only where it found one. In a bond or a structure the slab's atoms are marked (s) and the layer's (l), and z is from the slab's highest atom under the layer alone. Atoms count as bonded within 1.22 times the sum of their covalent radii plus 0.1 Å, and hollows of different stacking aren't told apart. Wavenumbers are with the slab held still, so by the reduced mass the stretch of a bond to one of its atoms is too low, by up to about half where that atom is much the lighter. The layer is held still too, so the stretch of a heavy atom's bond to one of its light atoms can be several times too low. The layer serves as the surface. Its atoms stay near their places in the lowest arrangement found in which all touch the slab, and none of the slab's moves by over about 1.8 Å. Each energy is taken against that layer alone. Whatever the equation names is added to the whole layer. Whether such a layer would form, or last at a process's temperature, isn't tested here. Each reactant and product is at its lowest found, in a cell of its own with the whole layer. But Si3H8* was sought by landing the free molecule, so a lower form may lie behind a barrier. A path may pass through such a form, and the values still count from the given one.", "the_layer_alone_in_rev-vdW-DF2": {"copies_by_their_bonds": {"Si to 2 Ni": 4, "Si to 3 Ni and 2 Si": 4, "Si to 2 Ni and 1 Si": 2, "Si to 3 Ni and 1 Si": 2, "Si to 1 Ni": 2}, "contacts_of_bonding_length_between_copies": {"Si–Si": 18}}, "search": "The learned potential PET-MAD began 18 scans and 40 guesses with the bonds half made, and refined the lowest. DFT tried 3 of its lowest paths, and a lower one may exist. Moves between sites are taken to be faster than the step.", "known_errors": ["Against 15 barriers of small molecules on Ru, Rh, Ir and NiAl, derived from measurements (three are those of functionals that match molecular beams, one of them RPBE), the mean absolute error was 0.41 eV (46% of the mean size) in rev-vdW-DF2, 0.50 (55%) in r²SCAN+rVV10, 0.35 (39%) in optB88-vdW and 0.16 (18%) in RPBE. On average rev-vdW-DF2 put the 7 from the gas 0.56 eV (77%) too low, the 5 splittings on the surface 0.29 eV (31%) too low and the 3 recombinations 0.28 eV (22%) too high. In rev-vdW-DF2, 29 differences between them of over 0.2 eV (0.87 on average) were 58% off, and 86% had the right sign. So rev-vdW-DF2 missed our pass mark (0.2 eV and 25%, with differences under 50% off and 85% right in sign). RPBE met it. Trends between faces are barely tested. No measured case had a halogen, a precursor or a large ligand, or was on Mo or a silicide.", "That check is of clean faces. Among spectators only two values were checked, water's binding among O on Ru and CO's barrier to burning among O on Rh (with 0.44 of a layer, against the measured 0.5), and the mean absolute error was 0.18 eV (20% of the mean size) in rev-vdW-DF2, 0.33 (37%) in r²SCAN+rVV10, 0.18 (21%) in optB88-vdW and 0.27 (30%) in RPBE. These are too few for a pass.", "A lower arrangement may exist. A fragment that is no step's reactant has seldom had such a start.", "Of 161 random states and tops on covered faces, a search twice as long from another seed found one lower by over 0.1 eV for 29 (18%), by 1.12 eV at most, and only a higher one for 25. It found one for 1 of the 2 that had none.", "In 14 random cases with no spin in the narrower cells, VASP's r²SCAN+rVV10 gave the saddles' heights over their two ends within 0.008 eV of this program's on average (1.0% of their mean size), and 0.04 eV at worst."], "outcome": "The top is a saddle that was converged on DFT's forces, with a negative curvature along its mode. DFT relaxations from its two sides gave the structures before and after it. Those could stop at 0.05 eV/Å, so either may be a shelf and no true minimum.", "top_above_the_reactants_eV": {"covered": {"rev-vdW-DF2": 0.45, "r²SCAN+rVV10": 0.31, "optB88-vdW": 0.58, "RPBE": 0.5, "range": "0.27 eV, 59% of their mean size (0.27 eV without RPBE)"}, "clean": {"rev-vdW-DF2": 0.49, "r²SCAN+rVV10": 0.52, "optB88-vdW": 0.48, "RPBE": 0.29}}, "top_above_the_free_molecule_eV": {"covered": {"rev-vdW-DF2": -0.17, "r²SCAN+rVV10": -0.28, "optB88-vdW": -0.14, "RPBE": 0.84, "range": "1.12 eV, 313% of their mean size (0.14 eV without RPBE)", "signs": "differ, but only by RPBE's"}, "clean": {"rev-vdW-DF2": -3.01, "r²SCAN+rVV10": -3.42, "optB88-vdW": -2.74, "RPBE": -1.93}}, "top_above_the_products_eV": {"covered": {"rev-vdW-DF2": 1.87, "r²SCAN+rVV10": 2.28, "optB88-vdW": 1.89, "RPBE": 2.01, "range": "0.41 eV, 20% of their mean size (0.41 eV without RPBE)"}, "clean": {"rev-vdW-DF2": 1.27, "r²SCAN+rVV10": 1.51, "optB88-vdW": 0.95, "RPBE": 0.95}}, "reaction_energy_eV": {"covered": {"rev-vdW-DF2": -1.42, "r²SCAN+rVV10": -1.97, "optB88-vdW": -1.3, "RPBE": -1.51, "range": "0.67 eV, 43% of their mean size (0.67 eV without RPBE)", "signs": "agree"}, "clean": {"rev-vdW-DF2": -0.78, "r²SCAN+rVV10": -0.99, "optB88-vdW": -0.46, "RPBE": -0.66}}, "rise_of_the_top_from_the_clean_face_eV": {"rev-vdW-DF2": 2.84, "r²SCAN+rVV10": 3.14, "optB88-vdW": 2.6, "RPBE": 2.77, "range": "0.54 eV, 19% of their mean size (0.54 eV without RPBE)", "signs": "agree"}, "rates": {"about": "By transition-state theory, at kT/h over the highest in free energy of the top and the two sides, with no tunnelling, diffusion or count of equivalent paths. Where two fragments meet, a constant is per site, and is to be multiplied by both coverages. The adsorbate's atoms vibrate harmonically on a rigid slab, with imaginary modes and those under 50 cm⁻¹ raised to that, which understates the entropy of what is loosely bound. They leave out the layer's own vibrations and the entropy of its arrangements.", "°C": [200, 300, 400], "forward": {"rev-vdW-DF2_zero_point_change_to_the_top_eV": -0.09, "rev-vdW-DF2_prefactor_over_the_top_at_300_°C_per_s": "1.5e+12", "log10_rate_constant_per_s": {"rev-vdW-DF2": [8.3, 9.0, 9.5], "r²SCAN+rVV10": [9.8, 10.2, 10.6], "optB88-vdW": [6.9, 7.9, 8.5], "RPBE": [7.8, 8.6, 9.2], "range": [2.9, 2.3, 2.1], "range_without_RPBE": [2.9, 2.3, 2.1]}}, "backward": {"rev-vdW-DF2_zero_point_change_to_the_top_eV": -0.09, "rev-vdW-DF2_prefactor_over_the_top_at_300_°C_per_s": "8.3e+12", "log10_rate_constant_per_s": {"rev-vdW-DF2": [-6.0, -2.7, -0.3], "r²SCAN+rVV10": [-10.5, -6.3, -3.4], "optB88-vdW": [-6.2, -2.8, -0.5], "RPBE": [-7.6, -3.9, -1.4], "range": [4.5, 3.6, 3.1], "range_without_RPBE": [4.5, 3.6, 3.1]}}, "from_the_gas": {"about": "Of an ideal gas that is trapped at every collision, and then either leaves or takes this step, on 15 sites a nm².", "collisions_per_site_and_s_at_10_Pa": [8400.0, 7600.0, 7000.0], "log10_chance_per_collision": {"rev-vdW-DF2": [-2.1, -2.4, -2.5], "r²SCAN+rVV10": [-1.0, -1.4, -1.7], "optB88-vdW": [-2.4, -2.7, -2.8], "RPBE": [-12.8, -11.2, -10.1], "range": [11.8, 9.8, 8.4], "range_without_RPBE": [1.4, 1.3, 1.1]}}}, "in_rev-vdW-DF2": {"apart": {"Si3H8*": "no bond to the slab", "H*": "H to 1 Si", "SiH3SiHSiH3*": "Si to 1 Si"}, "along_the_path": {"before": {"eV_against_the_top_on_the_structures_mesh": -0.43, "parting_Si5–H7_Å": 1.5, "bonded": "no bond to the slab"}, "top": {"eV_against_the_top_on_the_structures_mesh": 0.0, "parting_Si5–H7_Å": 1.82, "bonded": "Si to 1 Si; H to 1 Si"}, "after": {"eV_against_the_top_on_the_structures_mesh": -0.88, "parting_Si5–H7_Å": 2.81, "bonded": "Si to 1 Si; H to 1 Si"}}, "at_the_top": {"bonds_to_the_slab_Å": {"Si5–Si(l)": [2.42], "H7–Si(l)": [1.76]}, "own_bonds_Å": {"Si1–H2": 1.49, "Si1–H3": 1.49, "Si1–H4": 1.5, "Si1–Si5": 2.35, "Si5–H6": 1.51, "Si5–H7": 1.82, "Si5–Si8": 2.36, "Si8–H9": 1.5, "Si8–H10": 1.49, "Si8–H11": 1.5}, "bader_charge_e": -0.18, "bader_charges_e": {"Si1": 2.02, "Si5": 0.77, "Si8": 2.01}, "work_function_eV": {"the_layer_alone": 4.92, "with_it": 4.48}, "wavenumbers_cm-1": "235i 34 49 53 84 99 113 146 152 282 362 420 435 455 501 527 555 664 733 818 846 897 902 906 907 1090 2033 2125 2131 2143 2148 2161 2162", "structure_Å": "Si1 0.00 0.00 4.35; H2 0.92 -1.17 4.23; H3 -0.01 0.50 5.76; H4 0.46 1.10 3.45; Si5 -2.18 -0.60 3.71; H6 -3.10 0.55 4.02; H7 -2.36 0.07 2.03; Si8 -3.14 -2.52 4.70; H9 -3.83 -2.14 5.97; H10 -2.06 -3.52 4.98; H11 -4.13 -3.11 3.75; Si(l) -1.80 -1.52 1.50"}}, "notes": ["Si3H8* is bound differently on the clean face (Si to 1 Ni and 1 Si; Si to 2 Ni (×2); H to 1 Ni (×3)), so the two faces' values are of unlike states.", "Si3H8* is taken as it lands from the gas, with no full bond from its Si to the slab. A form with one may be much lower, and may be the one in which it lands on another face.", "In RPBE the reactant lies above the free molecule at this structure, so barriers and rates from that state mean little there."], "doubts": ["Some of these results are doubtful; see the notes after them."], "notes_on_the_results": {"doubts": ["On PET-MAD 71 of 112 starts of Si3H8* on the clean face broke up, so it may split as it lands. Its state is only the lowest that stayed whole.", "H* moves an atom of the slab or the layer by 0.86 Å, so it doesn't simply lie on the face as that was cut.", "SiH3SiHSiH3* moves an atom of the slab or the layer by 0.85 Å, so it doesn't simply lie on the face as that was cut.", "SiH3SiHSiH3* on the clean face is 0.74 eV higher in rev-vdW-DF2 in the lowest pose found with no bond past the usual limit.", "In rev-vdW-DF2 1 of 7 starts of SiH3SiHSiH3* on the clean face didn't stay as they were. The lowest of those became 2 SiH3* + SiH*, 0.01 eV above the given state, which may be short-lived."]}, "run_times": ["a search for a fragment's layers with the learned potential PET-MAD (97 atoms): 3,870 s on 16 vCPUs (AMD EPYC).", "anneals by molecular dynamics, and relaxations with a learned potential, and not DFT (86 atoms): 100 s on one shared H100.", "relaxations with a learned potential, and not DFT (86 atoms): 1 s on one shared H100.", "rev-vdW-DF2 relaxation of a slab in our DFT code, 5 runs (86 atoms): 56 to 94 s each on 16 vCPUs (AMD EPYC).", "rev-vdW-DF2 single point on a slab in our DFT code, with a search for lower electronic states, 4 runs (86 to 97 atoms): 29 to 311 s each on 16 vCPUs (AMD EPYC).", "a search for a fragment's poses with the learned potential PET-MAD (97 atoms): 1,136 s on 16 vCPUs (AMD EPYC).", "a search for a step's saddles with the learned potential PET-MAD (97 atoms): 1,610 s on 16 vCPUs (Intel Xeon).", "rev-vdW-DF2 search for a saddle and its ends in our DFT code, with the learned potential PET-MAD choosing the steps (97 atoms): 967 s on 16 vCPUs (AMD EPYC).", "r²SCAN+rVV10 single point on a slab in our DFT code, with a search for lower electronic states, 2 runs (86 to 97 atoms): 132 to 289 s each on 16 vCPUs (AMD EPYC).", "optB88-vdW single point on a slab in our DFT code, with a search for lower electronic states, 2 runs (86 to 97 atoms): 46 to 109 s each on 16 vCPUs (AMD EPYC, Intel Xeon).", "RPBE single point on a slab in our DFT code, with a search for lower electronic states, 2 runs (86 to 97 atoms): 40 to 68 s each on 16 vCPUs (AMD EPYC, Intel Xeon).", "rev-vdW-DF2 force constants of an adsorbate by finite differences in our DFT code, 2 runs (97 atoms): 574 to 653 s each on 16 vCPUs (Intel Xeon)."]}